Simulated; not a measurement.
{"formula": "LiCrBO3", "space_group": "P-1", "property": "magnetic ground state among collinear orders", "method": {"name": "r²SCAN+U (U = 1 eV on Cr)", "program": "dft", "known_error": "On oxides and halides with a U in our tests, it told rightly whether a magnet has a net moment or is an antiferromagnet in 158 of 184, missed measured ordered moments by 0.3 μB on average, and gave an order to 10 of 11 that really have none. Its competing phases and elements may have used any of our builds. Put on one zero, their energies agreed within 0.13 meV per atom in nine of ten, but about one magnetic run in fifty ended in another state."}, "notes": ["The moments are spins alone, and a site's is that within a sphere whose radius is about 0.4 of its atom's shortest bond.", "In our tests on oxides, the gap in r²SCAN with a U missed measured ones by 0.5 eV on average, and was about as often too wide as too narrow."], "caution": "Some of these results are doubtful; see the notes after them.", "values": {"magnetic_order": "antiferromagnetic", "kind_of_order_is_decided_in_this_method": true, "net_moment_μB_per_formula_unit": 0.0, "site_moments_μB": {"Cr": [3.1, -3.1]}, "list_of_orders": [{"order": "the ground state's order (spins opposed in all of the Cr–Cr pairs at 3.10 Å, all at 3.20 Å, none at 4.02 Å and none at 4.31 Å)", "energy_meV_per_magnetic_atom": -28}, {"order": "spins opposed in all of the Cr–Cr pairs at 3.10 Å, all at 3.20 Å, none at 4.02 Å and all at 4.31 Å", "energy_meV_per_magnetic_atom": -28}, {"order": "spins opposed in all of the Cr–Cr pairs at 3.10 Å, all at 3.20 Å, all at 4.02 Å and none at 4.31 Å", "energy_meV_per_magnetic_atom": -26}, {"order": "spins opposed in all of the Cr–Cr pairs at 3.10 Å, all at 3.20 Å, all at 4.02 Å and all at 4.31 Å", "energy_meV_per_magnetic_atom": -25}, {"order": "parallel spins", "energy_meV_per_magnetic_atom": 0}]}, "structure": {"cell": {"a": 5.24, "b": 5.24, "c": 5.63, "alpha": 90.98, "beta": 114.83, "gamma": 119.37}, "sites": [["Li", "2i", 0.0377, 0.1101, 0.3028], ["Cr", "2i", 0.3394, 0.7263, 0.2526], ["B", "2i", 0.3184, 0.5791, 0.7438], ["O", "2i", 0.148, 0.6473, 0.8414], ["O", "2i", 0.2546, 0.2915, 0.7068], ["O", "2i", 0.4668, 0.1997, 0.3315]], "relaxed_in": "r²SCAN+U (U = 1 eV on Cr)", "starting_structure": "a calculated one from the Materials Project"}, "ground_state": {"method": "r²SCAN+U", "program": "dft", "energy_above_hull_meV_per_atom": 111}, "notes_on_the_results": {"notes": ["By their coarse meshes of k-points, the list's energies can be several meV off.", "Another structure of this formula, one from the Materials Project in space group P-6, lies 9 meV per atom below the crystal.", "The lowest calculated mixture of competing phases rests on the fitted energy of Cr, with which that metal's compounds are usually off by 0.1 eV for each of its atoms, and seldom by over 0.3. Alloys and other metal-rich compounds of Cr are left out in r²SCAN+U, and one of them might lower the mixture.", "Spins are opposed in all of the Cr–Cr pairs at 3.06 Å and in all at 3.14 Å. The spins form alternating (011) layers, 2.9 Å apart.", "This is the lowest state found from 16 collinear starts. The list's distances and energies, per Cr, are from rougher runs with fewer k-points, on the structure relaxed from parallel spins. With the two compared states relaxed and with the full k-points, this state lies 32 meV per Cr below parallel spins. The list leaves out further states, from −17.0 up.", "The electrons with a U may settle in several states, and this is the lowest that a search found in this cell."]}}